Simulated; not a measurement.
{"formula": "NaIn2GaF6", "space_group": "Fm-3m", "property": "relaxed structure and formation energy", "method": {"name": "r²SCAN", "program": "dft", "known_error": "On oxides and halides in our tests, it missed measured formation enthalpies by 0.07 eV per atom and volumes by 1% on average. Its competing phases and elements may have used any of our builds. Put on one zero, their energies agreed within 0.13 meV per atom in nine of ten, but about one magnetic run in fifty ended in another state."}, "notes": ["A learned potential took the relaxation's first steps, and DFT finished it. No distortion of lower symmetry was looked for, except any that an order of spins or orbitals brings, so the crystal may be unstable against one.", "The hull is built from a list of measured and predicted phases of these elements, in the same method. Most of those were relaxed by a learned potential and then loosely by DFT, which in a few left the potential's cell as it was.", "The formation energy is relative to bcc Na, tetragonal In, α-Ga and F₂ molecules.", "Our list of phases has no other structure of this formula, so none was compared.", "The gap of a halide in r²SCAN is typically 25 to 35% too narrow, by our tests."], "values": {"formation_energy_eV_per_atom": -2.502, "energy_above_hull_meV_per_atom": 35, "cohesive_energy_eV_per_atom": 3.9, "band_gap_eV": 3.47, "gap_is_direct": true, "least_direct_gap_eV": 3.47, "density_g_per_cm3": 4.9, "volume_Å3_per_atom": 14.8, "magnetic_order": "none", "dimensions_of_bonding": 3, "is_polar": false, "nearest_neighbours_Å": {"Ga–F": 1.9, "Na–F": 2.29, "In–F": 2.97}, "neighbours": {"Na": "6 F at 2.29 Å [NaF₆ octahedron]", "In": "12 F at 2.97 Å [InF₁₂ cuboctahedron]", "Ga": "6 F at 1.90 Å [GaF₆ octahedron]", "F": "1 Ga at 1.90 Å, 1 Na at 2.29 Å and 4 In at 2.97 Å"}, "shortest_distances_of_other_pairs_Å": {"Na–In": 3.64, "In–Ga": 3.64}, "lowest_mixture_of_other_formulas": [{"formula": "NaGaF4", "space_group": "Pbcn", "share_of_atoms": 0.6, "formation_energy_eV_per_atom": -2.979, "structure_is_by_analogy": true}, {"formula": "InF2", "space_group": "C2/c", "share_of_atoms": 0.3, "formation_energy_eV_per_atom": -2.498, "structure_is_from": "Alexandria"}, {"formula": "In", "share_of_atoms": 0.1}], "energy_above_that_mixture_meV_per_atom": 35}, "structure": {"cell": {"a": 8.396}, "sites": [["Na", "4a", 0, 0, 0], ["In", "8c", 0.25, 0.25, 0.25], ["Ga", "4b", 0.5, 0.5, 0.5], ["F", "24e", 0.2731, 0, 0]], "relaxed_in": "r²SCAN", "before_relaxation": {"source": "a calculated one from the Alexandria database", "space_group": "Fm-3m", "cell": {"a": 8.546}, "sites": [["Na", "4a", 0, 0, 0], ["In", "8c", 0.25, 0.25, 0.25], ["Ga", "4b", 0.5, 0.5, 0.5], ["F", "24e", 0.2733, 0, 0]]}}, "notes_on_the_results": {"notes": ["Through its 6 F, Na shares faces with 8 In, and corners with 6 Ga. Through its 12 F, In shares faces with 4 Na, 6 In and 4 Ga, and corners with 12 In. Through its 6 F, Ga shares faces with 8 In, and corners with 6 Na.", "No moments survive from a start with parallel spins.", "The band gap is direct, at X."]}, "run_times": {"relaxation_and_ground_state": ["The learned potential PET-MAD, first guess at the structure, which DFT may not use (10 atoms): 11 s on 4 vCPUs (AMD EPYC).", "r²SCAN single point (10 atoms, 4×4×4 k-mesh, spin-polarised): 9 s on 4 vCPUs (Intel Xeon).", "r²SCAN relaxation, 2 runs (10 atoms): 6 s (7×7×7 k-mesh, 2 steps) and 11 s (4×4×4 k-mesh, 6 steps) on 4 vCPUs (Intel Xeon).", "r²SCAN single point with band energies, 3 runs (10 atoms, 4×4×4 k-mesh): from 7 s (bands at 12 k-points) to 13 s (bands at 33 k-points) on 4 vCPUs (Intel Xeon), summing to 27 s.", "Together these used 4.3 vCPU-minutes."]}}